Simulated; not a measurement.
{"series": "Ions by the loss of Br from SbBrₙ, in the gas", "what_changes": "the number of Br ligands, n", "about": "These values are gathered from the members' own records, and the series may have further members that aren't given here. A pair of members is compared in the methods that have both. The methods disagree on it if two put it in opposite orders, each by more than any stated margin, and it's otherwise too close to tell if one is within that margin. Signs are counted likewise. A percentage is null where the mean size is within the margin. Agreement between methods doesn't show that they're right.", "quantities": [{"quantity": "the threshold at 0 K of dissociative attachment, with the electron on what is lost, in eV", "methods_and_checks": ["A threshold is the least energy that an electron has to bring for the parts at rest, with no barrier or resonance calculated, and a negative one means that the step gives out energy. Single points in PySCF, in a triple-zeta basis with diffuse functions (quadruple zeta for CCSD(T)), on ωB97X-D3(BJ) structures, with a shared spin–orbit shift and, unless the value is vertical, zero-point energy. A member may never have been made. Each ion has the lowest form that any start reached. Other isomers weren't searched for, and may lie lower. Thresholds of attachment aren't checked against measurements."], "members": [{"member": "e⁻ + SbBr → Sb + Br⁻", "ωB97M-V": -0.65, "PBE0-D3(BJ)": -0.55, "r²SCAN-D4": -0.57, "B2GP-PLYP-D3(BJ)": -0.62, "CCSD(T)": -0.79}, {"member": "e⁻ + SbBr2 → SbBr + Br⁻", "ωB97M-V": -0.64, "PBE0-D3(BJ)": -0.54, "r²SCAN-D4": -0.58, "B2GP-PLYP-D3(BJ)": -0.58, "CCSD(T)": -0.69}, {"member": "e⁻ + SbBr3 → SbBr2 + Br⁻", "ωB97M-V": -0.59, "PBE0-D3(BJ)": -0.49, "r²SCAN-D4": -0.53, "B2GP-PLYP-D3(BJ)": -0.49, "CCSD(T)": -0.55}], "agreement": {"margin": 0.05, "all methods": {"on_each_member's_sign": {"agree": 3, "disagree": 0}, "on_each_pair's_order": {"agree": 0, "disagree": 0, "too_close_to_tell": 3}}, "PBE0-D3(BJ) against ωB97M-V": {"on_each_member's_sign": {"agree": 3, "disagree": 0}, "on_each_pair's_order": {"agree": 1, "disagree": 0, "too_close_to_tell": 2}, "mean_difference": 0.1, "mean_absolute_difference_as_percent_of_the_mean_size": 16.0, "mean_absolute_difference_in_changes_between_members_as_percent_of_their_mean_size": null}, "r²SCAN-D4 against ωB97M-V": {"on_each_member's_sign": {"agree": 3, "disagree": 0}, "on_each_pair's_order": {"agree": 0, "disagree": 0, "too_close_to_tell": 3}, "mean_difference": 0.0667, "mean_absolute_difference_as_percent_of_the_mean_size": 10.6, "mean_absolute_difference_in_changes_between_members_as_percent_of_their_mean_size": null}, "B2GP-PLYP-D3(BJ) against ωB97M-V": {"on_each_member's_sign": {"agree": 3, "disagree": 0}, "on_each_pair's_order": {"agree": 1, "disagree": 0, "too_close_to_tell": 2}, "mean_difference": 0.0633, "mean_absolute_difference_as_percent_of_the_mean_size": 10.1, "mean_absolute_difference_in_changes_between_members_as_percent_of_their_mean_size": null}, "CCSD(T) against ωB97M-V": {"on_each_member's_sign": {"agree": 3, "disagree": 0}, "on_each_pair's_order": {"agree": 1, "disagree": 0, "too_close_to_tell": 2}, "mean_difference": -0.05, "mean_absolute_difference_as_percent_of_the_mean_size": 12.2, "mean_absolute_difference_in_changes_between_members_as_percent_of_their_mean_size": null}}}, {"quantity": "the threshold at 0 K of dissociative ionisation, in eV", "methods_and_checks": ["A threshold is the least energy that an electron has to bring for the parts at rest, with no barrier or resonance calculated, and a negative one means that the step gives out energy. Single points in PySCF, in a triple-zeta basis with diffuse functions (quadruple zeta for CCSD(T)), on ωB97X-D3(BJ) structures, with a shared spin–orbit shift and, unless the value is vertical, zero-point energy. A member may never have been made. Each ion has the lowest form that any start reached. Other isomers weren't searched for, and may lie lower. The check that follows covers only the members that are marked as within it. On 16 measured thresholds of dissociative ionisation (of halomethanes, three hydrides and three carbonyls), ωB97M-V is off by a mean of 0.25 eV (2.1%), which passes the limit of 3% that was set beforehand, as do its trends."], "members": [{"member": "e⁻ + SbBr → Sb⁺ + Br + 2 e⁻", "note": "One determinant may give only part of the spin–orbit lowering of the free Sb⁺, so thresholds that produce it may be too high.", "ωB97M-V": 11.16, "PBE0-D3(BJ)": 11.45, "r²SCAN-D4": 11.63, "B2GP-PLYP-D3(BJ)": 11.22, "CCSD(T)": 11.18}, {"member": "e⁻ + SbBr2 → SbBr⁺ + Br + 2 e⁻", "ωB97M-V": 10.8, "PBE0-D3(BJ)": 10.98, "r²SCAN-D4": 11.05, "B2GP-PLYP-D3(BJ)": 10.83, "CCSD(T)": 10.8}, {"member": "e⁻ + SbBr3 → SbBr2⁺ + Br + 2 e⁻", "ωB97M-V": 10.78, "PBE0-D3(BJ)": 10.87, "r²SCAN-D4": 10.89, "B2GP-PLYP-D3(BJ)": 10.79, "CCSD(T)": 10.78}], "agreement": {"margin": 0.05, "all methods": {"on_each_member's_sign": {"agree": 3, "disagree": 0}, "on_each_pair's_order": {"agree": 2, "disagree": 0, "too_close_to_tell": 1}}, "PBE0-D3(BJ) against ωB97M-V": {"on_each_member's_sign": {"agree": 3, "disagree": 0}, "on_each_pair's_order": {"agree": 2, "disagree": 0, "too_close_to_tell": 1}, "mean_difference": 0.187, "mean_absolute_difference_as_percent_of_the_mean_size": 1.7, "mean_absolute_difference_in_changes_between_members_as_percent_of_their_mean_size": 52.6}, "r²SCAN-D4 against ωB97M-V": {"on_each_member's_sign": {"agree": 3, "disagree": 0}, "on_each_pair's_order": {"agree": 2, "disagree": 0, "too_close_to_tell": 1}, "mean_difference": 0.277, "mean_absolute_difference_as_percent_of_the_mean_size": 2.5, "mean_absolute_difference_in_changes_between_members_as_percent_of_their_mean_size": 94.7}, "B2GP-PLYP-D3(BJ) against ωB97M-V": {"on_each_member's_sign": {"agree": 3, "disagree": 0}, "on_each_pair's_order": {"agree": 2, "disagree": 0, "too_close_to_tell": 1}, "mean_difference": 0.0333, "mean_absolute_difference_as_percent_of_the_mean_size": 0.3, "mean_absolute_difference_in_changes_between_members_as_percent_of_their_mean_size": 13.2}, "CCSD(T) against ωB97M-V": {"on_each_member's_sign": {"agree": 3, "disagree": 0}, "on_each_pair's_order": {"agree": 2, "disagree": 0, "too_close_to_tell": 1}, "mean_difference": 0.00667, "mean_absolute_difference_as_percent_of_the_mean_size": 0.1, "mean_absolute_difference_in_changes_between_members_as_percent_of_their_mean_size": 5.3}}}, {"quantity": "the threshold at 0 K of dissociative attachment, with the electron on what remains, in eV", "methods_and_checks": ["A threshold is the least energy that an electron has to bring for the parts at rest, with no barrier or resonance calculated, and a negative one means that the step gives out energy. Single points in PySCF, in a triple-zeta basis with diffuse functions (quadruple zeta for CCSD(T)), on ωB97X-D3(BJ) structures, with a shared spin–orbit shift and, unless the value is vertical, zero-point energy. A member may never have been made. Each ion has the lowest form that any start reached. Other isomers weren't searched for, and may lie lower. Thresholds of attachment aren't checked against measurements."], "members": [{"member": "e⁻ + SbBr → Sb⁻ + Br", "ωB97M-V": 1.51, "PBE0-D3(BJ)": 1.66, "r²SCAN-D4": 1.68, "B2GP-PLYP-D3(BJ)": 1.64, "CCSD(T)": 1.49}, {"member": "e⁻ + SbBr2 → SbBr⁻ + Br", "ωB97M-V": 0.97, "PBE0-D3(BJ)": 1.18, "r²SCAN-D4": 1.24, "B2GP-PLYP-D3(BJ)": 1.13, "CCSD(T)": 0.99}, {"member": "e⁻ + SbBr3 → SbBr2⁻ + Br", "note": "The methods disagree on the spin of SbBr2⁻: the singlet is lower in ωB97M-V, by up to 0.03 eV. The relaxed SbBr2⁻ is taken as the triplet in every method.", "ωB97M-V": 0.68, "PBE0-D3(BJ)": 0.8, "r²SCAN-D4": 0.8, "B2GP-PLYP-D3(BJ)": 0.79, "CCSD(T)": 0.72}], "agreement": {"margin": 0.05, "all methods": {"on_each_member's_sign": {"agree": 3, "disagree": 0}, "on_each_pair's_order": {"agree": 3, "disagree": 0}}, "PBE0-D3(BJ) against ωB97M-V": {"on_each_member's_sign": {"agree": 3, "disagree": 0}, "on_each_pair's_order": {"agree": 3, "disagree": 0}, "mean_difference": 0.16, "mean_absolute_difference_as_percent_of_the_mean_size": 15.2, "mean_absolute_difference_in_changes_between_members_as_percent_of_their_mean_size": 10.8}, "r²SCAN-D4 against ωB97M-V": {"on_each_member's_sign": {"agree": 3, "disagree": 0}, "on_each_pair's_order": {"agree": 3, "disagree": 0}, "mean_difference": 0.187, "mean_absolute_difference_as_percent_of_the_mean_size": 17.7, "mean_absolute_difference_in_changes_between_members_as_percent_of_their_mean_size": 18.1}, "B2GP-PLYP-D3(BJ) against ωB97M-V": {"on_each_member's_sign": {"agree": 3, "disagree": 0}, "on_each_pair's_order": {"agree": 3, "disagree": 0}, "mean_difference": 0.133, "mean_absolute_difference_as_percent_of_the_mean_size": 12.7, "mean_absolute_difference_in_changes_between_members_as_percent_of_their_mean_size": 6.0}, "CCSD(T) against ωB97M-V": {"on_each_member's_sign": {"agree": 3, "disagree": 0}, "on_each_pair's_order": {"agree": 3, "disagree": 0}, "mean_difference": 0.0133, "mean_absolute_difference_as_percent_of_the_mean_size": 2.5, "mean_absolute_difference_in_changes_between_members_as_percent_of_their_mean_size": 7.2}}}]}